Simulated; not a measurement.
{"formula": "ZnScInTe3", "space_group": "Cmcm", "property": "lattice thermal conductivity", "of": {"temperature_K": 600}, "method": {"name": "the phonons' Boltzmann equation with three-phonon, four-phonon and isotope scattering, and wave-like tunnelling between branches, on forces from r²SCAN+rVV10", "program": "The DFT code, phono3py 4.13 and FourPhonon 1.3, with our own scripts for the force constants", "known_error": "In our tests near 300 K, some in PBEsol, crystals that were too anharmonic for this method or had imaginary modes came out at 0.3 to 4 times the measured value."}, "notes": ["The crystal is taken as perfectly ordered, and any mixing of its elements on one kind of site, as in a solid solution, would usually lower the conductivity, and greatly if their masses differ widely.", "An element's sites are numbered in the order in which the structure lists them.", "Wavevectors q are in the reciprocal axes of the conventional cell. After ≡ comes the shortest equivalent one.", "The values leave out spin–orbit coupling.", "The remaining notes are on the crystal's structure and ground state.", "Without spin–orbit coupling, a narrow gap in r²SCAN+rVV10 of a compound of Sb, Te, Hg or Tl can be too wide as well as too narrow."], "caution": "Some of these results are doubtful; see the notes after them.", "values": {"conductivity_W_per_m_K": null}, "structure": {"cell": {"a": 4.195, "b": 14.911, "c": 11.025}, "sites": [["Zn", "4c", 0, 0.4647, 0.25], ["Sc", "4a", 0, 0, 0], ["In", "4c", 0, 0.7577, 0.25], ["Te", "4c", 0, 0.0752, 0.25], ["Te", "8f", 0, 0.3662, 0.0532]], "relaxed_in": "r²SCAN+rVV10", "starting_structure": "a calculated one from the Open Quantum Materials Database"}, "ground_state": {"method": "r²SCAN+rVV10", "program": "dft", "energy_above_hull_meV_per_atom": 40, "magnetic_order": "none"}, "notes_on_the_results": {"notes": ["The conductivity isn't settled, since in displacements as large as thermal motion's at 600 K the cubic forces are 32.3% of the harmonic ones, and we trust force constants of the lattice at rest only up to 30%. The fitted force constants give no imaginary phonon.", "Its phonons' widths are on average 19.4% of their frequencies, counting none as over 100%, where we trust this perturbation theory only up to 8%. Without four-phonon scattering, whose calculated rates are unsure once they are so high, the mean width would be 10.2%. The solution itself came to 0.32 W/(m K), as a mean over directions. That and the figures below may be far off, and count as no values. In our tests, crystals that were too anharmonic mostly came out at 0.4 to 0.9 times their measured conductivities, but CuI at 4 times. The force constants were fitted to the forces in 118 randomly displaced supercells, with Born charges found by perturbation theory with r²SCAN.", "By direction, the solution came to 0.44 W/(m K) along a, 0.20 along b and 0.31 along c.", "The heat capacity is 1.43 MJ/(m³ K). In displacements as large as classical thermal motion's, the cubic forces are 32% of the harmonic ones. The strongest bonds set that figure, which says little of a loosely held atom. Over all the modes, most of which carry little heat, the phonons' widths are on average 19.4% of their frequencies, and would be 10.2% without four-phonon scattering. Four-phonon collisions make 36% of the scattering of those that carry the heat.", "Half of the heat is carried by phonons below 66 cm⁻¹, and nine tenths below 196, in a spectrum that reaches 244. Half is carried by free paths of over 0.74 nm, in modes that hold 5.4% of the heat capacity. Half is carried by phonons that are faster than 1.4 km/s, and half by those that live longer than 0.55 ps. These medians follow whichever modes still carry the heat, so more scattering can raise them. Those figures are of the mean over directions. In the worst one, half of the heat is carried by modes that hold 0.11% of the heat capacity, and the carriers' velocities have a median component that way of 1.6 km/s, and their lifetimes a median of 3.5 ps. In the best, those are 4.0%, 1.2 km/s and 0.52 ps.", "By frequency, in steps of 25 cm⁻¹ from zero, the shares of the heat are 30, 13, 11, 10, 4, 2, 7, 17 and 6%, with 1% above 225. By branch, counted from the lowest at each wavevector, the first 6 carry 14, 10, 12, 2, 2 and 2%, and the other 30 together 58%.", "These are the 8 modes with the largest shares of the heat on this mesh of 750 wavevectors, each with its number of equivalent wavevectors, its frequency, speed and lifetime, and their joint share: branch 3 at q = (0, 1/5, 0), ×2, 12 cm⁻¹, 2.5 km/s, 19 ps, 3.5%; branch 1 at q = (0, 1/5, 1/5), ×4, 11 cm⁻¹, 2.0 km/s, 7.3 ps, 1.9%; branch 2 at q = (1/15, 1/5, 0), ×4, 11 cm⁻¹, 1.6 km/s, 12 ps, 1.7%; branch 1 at q = (1/15, 1/5, 1/5), ×8, 13 cm⁻¹, 1.4 km/s, 7.2 ps, 1.5%; branch 1 at q = (1/15, 0, 1/5), ×4, 12 cm⁻¹, 1.9 km/s, 6.4 ps, 1.5%; branch 2 at q = (0, 1/5, 0), ×2, 9 cm⁻¹, 2.1 km/s, 10 ps, 1.2%; branch 1 at q = (1/15, 1/5, 0), ×4, 11 cm⁻¹, 1.8 km/s, 6.6 ps, 1.2%; branch 1 at q = (0, 0, 1/5), ×2, 5 cm⁻¹, 0.93 km/s, 32 ps, 1.2%. The modes nearest Γ also stand for the longer waves that the mesh misses, so their shares, and those of the lowest frequencies, depend on the mesh. The four-phonon rates are sampled at random, so the lifetime and share of a mode that is scattered mostly that way can be far off.", "It would be 43% higher without four-phonon scattering, the same with one isotope of each element, and the same by relaxation times, which treat every collision as resisting the flow. Tunnelling between modes gives 48% of it, or 0.15 W/(m K), which is left out of the shares of the heat above. Our own correction for the longest sound waves, which phono3py's mesh samples poorly, gives 4% of the conductivity. In grains of 100 nm, whose walls scatter every phonon, it is 0.31 W/(m K), or 97% as much. That includes 0.15 W/(m K) of tunnelling, which was calculated again with the walls' scattering added to the modes' widths. Of the heat in those grains, tunnelling aside, half is carried below 72 cm⁻¹ and nine tenths below 197, and the lowest three branches carry 33%. With tunnelling, the conductivity within such a grain is 0.43 W/(m K) along a, 0.19 along b and 0.31 along c. Tunnelling isn't calculated again for the mean values without four-phonon scattering and with one isotope of each element, but is held at 0.15 W/(m K).", "By the fitted force constants, the lowest optical mode at Γ is 27 cm⁻¹, moving the atoms mostly along c, with 62% of its kinetic energy on In and 29% on Te (17% on Te2 and 12% on Te1); and the lowest mode of the waves that double the cell, at the zone-boundary point q = (1, 0, 0) ≡ (0, 1, 0), is 1 cm⁻¹, moving the atoms mostly along c, with 52% of its kinetic energy on Te (35% on Te2 and 17% on Te1) and 35% on In. Under 40 cm⁻¹ the fit can be off by tens of cm⁻¹, and can hide a weak instability. A mode can be low because its atoms are heavy, so these shares needn't show which atom is held most loosely.", "At 600 K its phonons are strongly damped. Heat then also shifts their frequencies, which is left out, and can change the value by a third or more.", "Its harmonic spectrum, by frozen waves, leaves it unsettled whether any mode is imaginary. The lowest came out at 4i cm⁻¹ at the zone-boundary point q = (1, 0, 0) ≡ (0, 1, 0)."]}, "run_times": {"this_property": ["Drawing of randomly displaced supercells: 1 s on 4 vCPUs (AMD EPYC).", "r²SCAN+rVV10 single point, 122 runs: from 10 s (48 atoms, 6 k-points) to 1.9 min (60 atoms, 18 k-points) on 16 vCPUs, summing to 55 min.", "r²SCAN DFPT permittivity and Born charges with their ground state (12 atoms, 80 k-points, 605-point k-mesh for the density and further k-points of its own for the field's response): 2.5 min on 16 vCPUs (Intel Xeon).", "phono3py and FourPhonon, phonon Boltzmann transport with three-phonon scattering and randomly sampled four-phonon processes, after a fit of force constants to given forces (12 atoms, 750 three-phonon q-points): 4.4 min on 16 vCPUs (AMD EPYC).", "Together these used 17 vCPU-hours."]}}